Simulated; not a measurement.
{"formula": "IrAl4Ge", "space_group": "I4_1/amd", "property": "phonon-limited electrical resistivity", "method": {"name": "Harmonic phonons and their coupling to the electrons by linear response in r²SCAN, without spin–orbit coupling, and then the Boltzmann equation, whose result our own script scales to the converged plasma energy", "program": "dft", "known_error": "In our tests it gave 0.35 to 1.6 times the measured resistivities of 37 compounds, and typically 0.85 times."}, "notes": ["The mesh of phonons stands for a supercell 12 Å wide. The electrons' smearing of 0.4 eV, with which the phonons were calculated, can hide a weak charge-density wave. For the sums over the Fermi surface, the phonons and their coupling were interpolated onto a much denser mesh.", "The resistivity that is given without an axis is the inverse of the conductivity's mean over directions, the mean free path is a mean too, and the plasma energy a root mean square.", "Spin–orbit coupling is left out, which may matter with Ir.", "In our tests on 20 superconductors, λ in r²SCAN was typically 1.5 times the value inferred from experiment."], "caution": "Some of these results are doubtful; see the notes after them.", "values": {"resistivity_300K_microohm_cm": 17, "resistivity_by_axis_300K_microohm_cm": {"a": 17, "c": 17}, "resistivity_rise_300K_percent_per_K": 0.39, "resistivity_77K_microohm_cm": 2.1, "resistivity_of_8nm_wire_along_best_of_three_axes_300K_microohm_cm": 43, "current_weighted_mean_free_path_300K_nm": 11, "drude_lifetime_300K_fs": 12, "electronic_thermal_conductivity_by_wiedemann_franz_300K_W_per_m_K": 43, "plasma_energy_eV": 5.0, "plasma_energy_by_axis_eV": {"a": 5.0, "c": 5.0}, "root_mean_square_fermi_speed_1e6_m_per_s": 0.8, "states_of_both_spins_at_fermi_level_per_eV_per_atom": 0.26, "electron_phonon_coupling_lambda": 0.38, "transport_electron_phonon_coupling": 0.38, "phonon_energy_below_which_half_of_the_transport_coupling_lies_meV": 21, "phonon_energy_below_which_half_of_the_resistivity_at_77K_lies_meV": 13}, "structure": {"origin_choice": 2, "cell": {"a": 5.985, "c": 11.818}, "sites": [["Ir", "4a", 0, 0.75, 0.125], ["Al", "16f", 0.227, 0, 0], ["Ge", "4b", 0, 0.25, 0.375]], "relaxed_in": "r²SCAN", "starting_structure": "a calculated one from the Alexandria database"}, "ground_state": {"method": "r²SCAN", "program": "dft", "energy_above_hull_meV_per_atom": 0, "magnetic_order": "none"}, "notes_on_the_results": {"notes": ["In μΩ cm, the resistivity is 1207 times the transport coupling, λ_tr, over the square of the plasma energy in eV, times 0.92 for how fully 300 K excites the phonons, and times 1.00 for the rest: the current favours the states that scatter least, and the bands change within kT of the Fermi level. The rise with temperature and the value at 77 K are by Ziman's formula, which at 77 K lay 10 to 80% above the full Boltzmann equation in our tests.", "The wire is a square one along a, the best of three directions at right angles, whose walls scatter every electron diffusely. Wires in other directions may differ: in our two tests on cubic metals, they gave up to 7% more in NiAl, and about twice as much in ReO₃.", "The mean free path isn't scaled to the converged plasma energy, and its convergence with the mesh for the Fermi surface wasn't checked. With an eighth of the points on the mesh for the Fermi surface, the resistivity comes out within 1%, and the wire's differs by under 1%. The full mesh's density of states is within 3% of the converged one. The phonons' own mesh wasn't refined. The phonons were calculated directly at none of the wavevectors that would double the primitive cell, so an instability there could be missed."]}, "run_times": {"this_property": ["r²SCAN single point, 2 runs (12 atoms): 5 s (75 k-points) and 13 s (432 k-points) on 4 vCPUs (Intel Xeon).", "r²SCAN relaxation (12 atoms, 200 k-points, 4 steps): 9 s on 16 vCPUs (Intel Xeon).", "r²SCAN DFPT electron–phonon coupling with its ground state, Boltzmann resistivity and Eliashberg equations (12 atoms, 243 k-points, 9-point q-mesh, 4,608-point fine k- and q-mesh): 31 min on 60 vCPUs (Intel Xeon).", "Together these used 31 vCPU-hours."]}}